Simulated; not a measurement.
{"formula": "TiAs2O7", "space_group": "C2/c", "property": "point defect", "of": {"defect": "Al on Ti's site"}, "method": {"name": "DD-RSH-CAM supercell at one k-point, with the atoms held where r²SCAN left them after a search in PBEsol, and corrected for its size", "program": "VASP 6.6.1, with our DFT code for the band gap and the permittivities, and pydefect 0.10.1 for the correction", "known_error": "Four deep acceptors' levels were 0.4 to 1.2 eV deeper than measured."}, "notes": ["Charges from +1 to −1 were calculated, in a supercell of 80 atoms whose images lie 10.3 Å apart. There, at one mean-value k-point, away from Γ, VASP relaxed nine defect structures with PBEsol, and then, with r²SCAN, the best at each charge that the defect held. A relaxation stops, often at its first step in the second functional, once it is predicted to gain under 4 meV more in the first or 8 meV in the second, and that gain is counted. One that runs out of steps may have up to 50 meV left. The size correction (after Kumagai and Oba) uses a static permittivity of 14 to 21 by axis.", "VASP then ran DD-RSH-CAM on three of the defect's structures and on the perfect cell, with the atoms held. Those are the states that were stable in r²SCAN or might become so, and the hybrid hasn't tested any other charge. The valence-band top is the perfect cell's highest level, moved by r²SCAN's step from its k-point to the true top, and the gap of 6.4 eV is DD-RSH-CAM's by our DFT code. DD-RSH-CAM's share of exact exchange falls from 100% at short range to 25% at long range, which is the inverse of the crystal's electronic permittivity, and is half way between at 0.4 Å. Where a band edge is made of d levels whose shell isn't full, DD-RSH-CAM's gap can be far too wide: by 1 to 3 eV in the monoxides from MnO to NiO (Liu et al., 2020, J. Phys.: Condens. Matter 32, 015502). In our tests it is 0.7 eV too wide in TiO₂, whose shell is empty, and in LiCoO₂, whose cobalt has no moment, it is 6.5 eV where HSE06 gives 4.2.", "Only the nearest neighbours are listed, so longer bonds may be left out.", "The remaining notes are on the crystal's structure and ground state.", "In a wide-gap oxide of Ti, V, Nb, Ta, Mo or W, the gap in r²SCAN is typically 0 to 15% below the measured edge of absorption, by our tests."], "caution": "Some of these results are doubtful; see the notes after them.", "structure": {"cell": {"a": 6.903, "b": 7.973, "c": 9.459, "beta": 103.96}, "sites": [["Ti", "4a", 0, 0, 0], ["As", "8f", 0.1945, 0.3664, 0.1988], ["O", "4e", 0, 0.4716, 0.25], ["O", "8f", 0.1059, 0.1817, 0.13], ["O", "8f", 0.1296, 0.1607, 0.6466], ["O", "8f", 0.2408, 0.0086, 0.9228]], "relaxed_in": "r²SCAN", "starting_structure": "a measured one from the Crystallography Open Database"}, "values": {"host_band_gap_eV": 6.44, "stable_charges": [0, -1], "further_charges_may_be_stable": true, "transition_levels": [{"charges": "0/-1", "above_valence_band_eV": 2.19, "below_conduction_band_eV": 4.25}]}, "ground_state": {"method": "r²SCAN", "program": "our DFT code", "energy_above_hull_meV_per_atom": 0, "magnetic_order": "none"}, "notes_on_the_results": {"notes": ["As the Fermi level rises through the gap, the defect's charge goes from 0 to −1. (0/−1) lies 2.19 eV above the valence-band top and 4.25 eV below the conduction-band bottom. No positive state was found to be stable in the gap (but no starting structure put a second hole into the first one's distortion).", "Counting from the valence-band top, the study from r²SCAN's energies, in HSE06's gap of 4.6 eV, has (0/−1) at 1.23 eV. That puts (0/−1) 3.35 eV below HSE06's conduction-band bottom. That study's energy at a charge of 0 isn't plain r²SCAN's, whose self-interaction tends to spread a carrier. The trapped hole's energy is taken from its orbital, as calculated in the same structure without that carrier.", "At a charge of −1, it has 6 O at 1.89 to 1.92 Å, where Ti had 6 O at 1.93 to 1.97 Å. At a charge of 0, with one unpaired electron and 84% of the atoms' spin on one O, it has 6 O at 1.85 to 2.10 Å, where Ti had 6 O at 1.93 to 1.97 Å.", "At a charge of 0, DD-RSH-CAM leaves a force of 1.5 eV/Å, net of any in the perfect cell, on an atom, so that state might gain up to some tenths of an eV by relaxing. With self-interaction taken out, the study in r²SCAN traps a hole 1.23 eV from the valence-band top, at a charge of 0. Methods can differ by half an eV or more on such a carrier, even on one structure.", "Another form of this crystal is 5 meV per atom lower, so this one may be unstable to a distortion that this supercell can't hold."]}, "run_times": {"this_property": ["Our DFT code, r²SCAN DFPT permittivity and Born charges with their ground state (20 atoms, 45 k-points, further k-points of its own for the field's response): 29 s on 16 vCPUs (AMD EPYC).", "Our DFT code, RPA@r²SCAN dielectric matrix at one q-point with its ground state (20 atoms, 3 k-points, 1,054 empty bands, 150 eV screening cutoff): 28 s on 16 vCPUs (AMD EPYC).", "Our DFT code, DD-RSH-CAM single point (20 atoms, 30 k-points): 60 s on 16 vCPUs (AMD EPYC).", "Our DFT code, DD-RSH-CAM's screened stand-in single point with band energies (20 atoms, 30 k-points, bands at 3 k-points): 96 s on 16 vCPUs (AMD EPYC).", "Our DFT code, r²SCAN single point (20 atoms, 45 k-points): 10 s on 4 vCPUs (AMD EPYC).", "Our DFT code, HSE06 single point with band energies (20 atoms, 30 k-points, bands at 3 k-points): 74 s on 16 vCPUs (AMD EPYC).", "Our DFT code, r²SCAN single point with band energies (20 atoms, 75 k-points, bands at 4 k-points): 29 s on 4 vCPUs (AMD EPYC).", "Our DFT code, r²SCAN DFPT Γ-point phonons, permittivity and Born charges with their ground state (20 atoms, 45 k-points, further k-points of its own for the field's response): 58 s on 16 vCPUs (AMD EPYC).", "pydefect, finite-size charge corrections, 17 runs: 2 to 5 s each on 4 vCPUs (AMD EPYC), summing to 49 s.", "Its runs, timed or not, include those on the perfect crystal, and the semilocal search for the defect's structures."]}}